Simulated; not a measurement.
{"formula": "CaMg5S6", "space_group": "C2/m", "property": "electric field gradients and quadrupole couplings", "method": {"name": "r²SCAN", "program": "dft", "known_error": "In our tests on 74 crystals, 83 quadrupole couplings of various elements lay typically 10% from the measured ones, and within 25% four times in five, though small ones can be far off."}, "notes": ["The gradients are for atoms at rest. Vzz is the tensor's principal value of largest size. A coupling is the size of eQVzz/h, for the isotope's tabulated quadrupole moment Q (Stone, IAEA, INDC(NDS)-0833, 2021). A site's number counts its element's sites in the structure's order.", "The remaining notes are on the crystal's structure and ground state.", "The gap in r²SCAN is typically 20 to 30% too narrow, by our tests."], "values": {"sites": {"Ca": {"Vzz_1e21_V_per_m2": 0.28, "asymmetry": 0.53, "isotope": "43Ca", "quadrupole_coupling_size_MHz": 0.278, "highest_NQR_line_MHz": 0.058}, "Mg1": {"Vzz_1e21_V_per_m2": -0.99, "asymmetry": 0.18, "Vzz_axis": "towards a neighbouring S", "isotope": "25Mg", "quadrupole_coupling_size_MHz": 4.77, "highest_NQR_line_MHz": 1.42}, "Mg2": {"Vzz_1e21_V_per_m2": -0.157, "asymmetry": 0.57, "Vzz_axis": "at 15° to its shortest bond (to S)", "isotope": "25Mg", "quadrupole_coupling_size_MHz": 0.757, "highest_NQR_line_MHz": 0.215}, "Mg3": {"Vzz_1e21_V_per_m2": 0.53, "asymmetry": 0.12, "Vzz_axis": "towards a neighbouring S", "isotope": "25Mg", "quadrupole_coupling_size_MHz": 2.54, "highest_NQR_line_MHz": 0.759}, "S1": {"Vzz_1e21_V_per_m2": -1.85, "asymmetry": 0.43, "isotope": "33S", "quadrupole_coupling_size_MHz": 3.11, "highest_NQR_line_MHz": 1.6}, "S2": {"Vzz_1e21_V_per_m2": -1.87, "asymmetry": 0.13, "isotope": "33S", "quadrupole_coupling_size_MHz": 3.13, "highest_NQR_line_MHz": 1.57}}}, "structure": {"cell": {"a": 6.482, "b": 11.235, "c": 6.477, "beta": 109.46}, "sites": [["Ca", "2a", 0, 0, 0], ["Mg", "2d", 0, 0.5, 0.5], ["Mg", "4g", 0, 0.3324, 0], ["Mg", "4h", 0, 0.1666, 0.5], ["S", "4i", 0.2592, 0, 0.7395], ["S", "8j", 0.2408, 0.3267, 0.7446]], "relaxed_in": "r²SCAN", "starting_structure": "a calculated one from the Alexandria database"}, "ground_state": {"method": "r²SCAN", "program": "dft", "energy_above_hull_meV_per_atom": 22, "magnetic_order": "none"}, "run_times": {"this_property": ["r²SCAN single point with electric field gradients (12 atoms, 192 k-points): 11 s on 4 vCPUs (AMD EPYC)."]}}